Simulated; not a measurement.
{"formula": "Cs2SrThO4", "space_group": "P2/m", "property": "spin–orbit splittings at the band edges", "method": {"name": "r²SCAN with spin–orbit coupling", "program": "dft", "known_error": "In our tests on 11 semiconductors with no atom heavier than tellurium, r²SCAN's split-off energies were typically 5% under the measured ones (in Carrier and Wei, arXiv:cond-mat/0403409), while its gaps are usually too narrow, and its spin splittings have had only one test against measurement (Sakano et al., arXiv:1205.3005)."}, "notes": ["The bands, and so the gap, were made self-consistent with spin–orbit coupling, with no atom moved.", "The crystal has an inversion, which with time reversal keeps every level twofold, so no band's spins are split.", "Coordinates of k are in the reciprocal axes of the conventional cell.", "The remaining notes are on the crystal's structure and ground state.", "The gap in r²SCAN is typically 20 to 30% too narrow, by our tests.", "With spin–orbit coupling a gap in r²SCAN is usually too narrow, so it needn't be nearer the real one than the gap without."], "structure": {"cell": {"a": 6.486, "b": 3.756, "c": 7.244, "beta": 107.77}, "sites": [["Cs", "1a", 0, 0, 0], ["Cs", "1e", 0.5, 0.5, 0], ["Sr", "1f", 0, 0.5, 0.5], ["Th", "1g", 0.5, 0, 0.5], ["O", "2m", 0.2554, 0, 0.6691], ["O", "2n", 0.2972, 0.5, 0.3275]], "relaxed_in": "r²SCAN", "starting_structure": "a calculated one from the Alexandria database"}, "values": {"r²SCAN_gap_without_the_coupling_eV": 2.77, "r²SCAN_gap_with_the_coupling_eV": 2.66, "valence_top_at": "zone-boundary point k = (0.5, 0.5, −0.5)", "conduction_bottom_at": "Γ", "valence_spin_splitting_meV": 0, "valence_spin_splitting_coefficient_α_eV_Å": 0, "conduction_spin_splitting_meV": 0, "conduction_spin_splitting_coefficient_α_eV_Å": 0}, "ground_state": {"method": "r²SCAN", "program": "dft", "energy_above_hull_meV_per_atom": 0, "magnetic_order": "none"}, "notes_on_the_results": {"notes": ["Without the coupling, neither edge is a threefold level that lies clear of the other bands, so no split-off energy is given."]}, "run_times": {"this_property": ["r²SCAN+SOC single point with band energies (8 atoms, 54 k-points, with a search for the band edges over many further k-points): 8 s on 16 vCPUs (Intel Xeon)."]}}